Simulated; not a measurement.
{"formula": "SrPd4P2", "space_group": "P4_2/mnm", "property": "electron–phonon coupling and superconductivity", "method": {"name": "Harmonic phonons and their coupling to the electrons by linear response in r²SCAN, without spin–orbit coupling, and then the isotropic Eliashberg equations, with an assumed μ* of 0.13, the conventional value (arXiv:cond-mat/9604124), which we take at the phonons' root mean square energy", "program": "dft", "known_error": "In our tests on 39 superconductors it gave 0.3 to 5.5 times the measured transition temperature, and typically 1.3 times, on 20 its λ was typically 1.5 times the value inferred from experiment, and a few metals that hardly superconduct, or don't, got transitions of up to 12 K."}, "notes": ["The mesh of phonons stands for a supercell 11 Å wide. The electrons' smearing of 0.4 eV, with which the phonons were calculated, can hide a weak charge-density wave. For the sums over the Fermi surface, the phonons and their coupling were interpolated onto a much denser mesh.", "Our own script gets the gap at 0 K, which is Δ and not 2Δ, from the isotropic transition by Mitrović's fit, the coherence length from that gap, and the penetration depth from λ and the plasma energy, as means over directions for a crystal without defects."], "caution": "Some of these results are doubtful; see the notes after them.", "structure": {"cell": {"a": 7.953, "c": 3.71}, "sites": [["Sr", "2a", 0, 0, 0], ["Pd", "8i", 0.1655, 0.5891, 0], ["P", "4f", 0.276, 0.276, 0]], "relaxed_in": "r²SCAN", "starting_structure": "a calculated one from the Alexandria database"}, "values": {"electron_phonon_coupling_lambda": 0.45, "lambda_by_the_element_that_moves": {"Sr": 0.05, "Pd": 0.3, "P": 0.1}, "three_lowest_branches_share_of_lambda_percent": 25, "most_strongly_coupled_share_of_the_zone_that_gives_half_of_lambda_percent": 45, "superconducting_temperature_K": 0.47, "superconducting_temperature_at_other_mu_star_K": {"0.10": 0.94, "0.16": 0.2}, "superconducting_temperature_anisotropic_K": 0.6, "superconducting_temperature_by_mcmillans_formula_K": 0.58, "superconducting_temperature_by_allen_and_dynes_formula_K": 0.59, "superconducting_gap_meV": 0.072, "london_penetration_depth_nm": 66, "coherence_length_nm": 880, "sommerfeld_coefficient_with_phonon_enhancement_mJ_per_K2_per_mol_of_formula_units": 10, "states_of_both_spins_at_fermi_level_per_eV_per_atom": 0.43, "plasma_energy_eV": 3.6, "root_mean_square_fermi_speed_1e6_m_per_s": 0.44, "coupling_weighted_logarithmic_mean_phonon_energy_meV": 13, "coupling_weighted_root_mean_square_phonon_energy_meV": 18, "lambda_times_mean_square_phonon_energy_meV2": 150, "phonon_energy_below_which_half_of_lambda_lies_meV": 13, "highest_phonon_energy_meV": 42}, "ground_state": {"method": "r²SCAN", "program": "dft", "energy_above_hull_meV_per_atom": 47, "magnetic_order": "none"}, "notes_on_the_results": {"notes": ["The density of states is averaged over much less than 0.1 eV, and a mean over that range differs from it.", "The anisotropic transition temperature is from equations that let the gap vary over the Fermi surface, and follow the density of states away from the Fermi level. At a quarter of that temperature, the middle 90% of the states at the Fermi level have gaps of 0.054 to 0.129 meV, a spread of 96% of their mean. With a transition under 1 K, that spread is unsure, and isn't among the values.", "With an eighth of the points on the mesh for the Fermi surface, λ comes out within 1%, and the transition within 0.1 K. The density of states on the mesh for the Fermi surface is 4% below the converged one, so λ is probably about as much too low. The figure that is given for the states at the Fermi level is the converged one, and not the mesh's. The phonons' own mesh wasn't refined. At q = (0, 0, 0.5), q = (0.5, 0, 0), q = (0.5, 0, 0.5) and q = (0.5, 0.5, 0.5) in the reciprocal axes of the cell that is given, where a distortion would double the primitive cell, the phonons are merely interpolated, so an instability there could be missed.", "The remaining notes are on the crystal's structure and ground state.", "The crystal lies 47 meV per atom above another structure of this formula, one built by analogy with a form of CePt₄P₂, in space group Pnma."]}, "run_times": {"this_property": ["r²SCAN single point, 2 runs (14 atoms): 12 s (54 k-points) and 39 s (400 k-points) on 4 vCPUs (Intel Xeon 6975P-C).", "r²SCAN relaxation (14 atoms, 160 k-points, 4 steps): 25 s on 4 vCPUs (Intel Xeon 6975P-C).", "r²SCAN DFPT electron–phonon coupling with its ground state, Boltzmann resistivity and Eliashberg equations (14 atoms, 162 k-points, 6-point q-mesh, 3,072-point fine k- and q-mesh): 41 min on 60 vCPUs (Intel Xeon).", "Together these used 41 vCPU-hours."]}}